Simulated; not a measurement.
{"formula": "CrIr5", "space_group": "P-62m", "property": "Mössbauer parameters", "of": {"nucleus": "193Ir"}, "method": {"name": "r²SCAN", "program": "dft", "known_error": "These runs use the DFT code's usual PAW data, as the ground state did."}, "notes": ["The hyperfine field rests on the calculated magnetic order, leaves out its orbital and dipolar parts, which can be as large, and isn't given as a value. It has hardly been tested at this nucleus, and may be several times off.", "Spin–orbit coupling is left out, which can move the gradients at and beside Ir. In our tests it moved some heavy elements' by next to nothing, and Bi's in Bi₂Se₃ by over half.", "The gradients are those of the magnetic state, whose order, uneven filling of the orbitals or slight distortion can give a site a gradient or an asymmetry that the structure's symmetry forbids.", "A range runs over a site's atoms, which the magnetic state makes differ.", "The line was fitted to shifts from −2.26 to +0.26 mm/s, so one outside that range may be further off.", "The remaining notes are on the crystal's structure and ground state.", "r²SCAN puts the magnetic metals Cr, Fe and Co too low in energy beside many of their compounds, so one that has been made can seem unstable, most of all where that element is among its competing phases.", "r²SCAN can give a metal moments that are too large, or that the real one lacks, and can choose the wrong order."], "caution": "The crystal's structure or ground state is in some doubt; see the notes after the results.", "values": {"sites": {"Ir1": {"isomer_shift_mm_per_s": 0.33, "quadrupole_splitting_mm_per_s": 0.28, "Vzz_1e21_V_per_m2": 1.68, "asymmetry": 0.77, "Vzz_axis": "along c", "contact_hyperfine_field_T": null}, "Ir2": {"isomer_shift_mm_per_s": {"from": 0.28, "to": 0.3}, "quadrupole_splitting_mm_per_s": {"from": 0.48, "to": 0.5}, "Vzz_1e21_V_per_m2": 3.12, "asymmetry": {"from": 0.14, "to": 0.49}, "Vzz_axis": "at right angles to c (towards a neighbouring Ir)", "contact_hyperfine_field_T": null}}, "mean_isomer_shift_mm_per_s": 0.31}, "structure": {"cell": {"a": 4.717, "c": 4.339}, "sites": [["Cr", "1a", 0, 0, 0], ["Ir", "2c", "1/3", "2/3", 0], ["Ir", "3g", 0.333, 0, 0.5]], "relaxed_in": "r²SCAN", "starting_structure": "a calculated one from the Alexandria database"}, "ground_state": {"method": "r²SCAN", "program": "dft", "energy_above_hull_meV_per_atom": 86, "magnetic_order": "antiferromagnetic"}, "notes_on_the_results": {"notes": ["The parameters are for atoms at rest. Velocities are for the γ ray of 73 keV. The splitting has the sign of eQVzz, for the ground level's tabulated quadrupole moment Q of +751 mb (Stone, IAEA, INDC(NDS)-0833, 2021). A site's number counts its element's sites in the structure's order.", "At Ir1 the calculation gives a contact hyperfine field of size 8.2 T.", "At Ir2 the calculation gives a contact hyperfine field of size 14.1 to 19.5 T.", "By Löwdin's projections in the DFT code, Ir1's d orbitals hold 7.87 electrons, and dxy + dx²−y² − (dxz + dyz)/2 − dz² is +0.13, with z along the axis of Vzz; Ir2's d orbitals hold 7.86 electrons, and dxy + dx²−y² − (dxz + dyz)/2 − dz² is +0.04, with z along the axis of Vzz. These counts move charge from anions to cations, so they compare only between sites with like neighbours, and to about 0.03 electron. A positive imbalance makes Vzz more positive, but uneven p orbitals, which aren't counted, often outweigh it.", "The isomer shift is against Ir metal, from the density at the nucleus by a straight line that is fitted to the measured shifts of 7 sites. So few sites make the known error itself unsure, and five of them are complex ions, which we calculated in salts of our own choice.", "The remaining notes are on the crystal's structure and ground state.", "Another structure of this formula, one from Alexandria in space group Cmmm, lies 63 meV per atom below the crystal.", "A non-collinear magnetic order, of which none was calculated, is likely to be lower."]}, "run_times": {"this_property": ["r²SCAN single point with electric field gradients (12 atoms, 1,100 k-points, spin-polarised): 54 s on 16 vCPUs (Intel Xeon).", "r²SCAN single point with electric field gradients on a coarser k-mesh as a check (12 atoms, 540 k-points, spin-polarised): 2.2 min on 4 vCPUs (Intel Xeon).", "r²SCAN single point (12 atoms, 540 k-points, spin-polarised): 33 s on 16 vCPUs (AMD EPYC).", "Together these used 32 vCPU-minutes."]}}